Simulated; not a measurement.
{"formula": "Rh6Sn4B", "space_group": "P6_3/mmc", "property": "optical response and colour of a metal", "method": {"name": "r²SCAN", "program": "dft", "known_error": "In our tests on 21 metals, its reflectance near 633 nm missed the measured one by 4 percentage points in the median, but by 19 to 28 in copper, TiN and AuAl₂, and in an earlier test by 38 in VN."}, "notes": ["The spectrum is that of independent particles, without local fields or spin–orbit coupling. The free electrons' damping isn't calculated, but taken as 0.1 eV. The transitions between bands are smeared by 0.1 eV, and their lifetimes, which would smooth peaks and dips, are left out.", "A reflectance is a flat surface's at normal incidence, and the colour is that of its mirror reflection in daylight. They and ε are means over polarisations. The film is free-standing and has that mean ε, and the sunlight is AM1.5G. The sphere is far smaller than the wavelength, and a value for a range is a mean over photon energy.", "The lowest plasmon is taken as the first energy at which ε₁ rises through zero with an ε₂ under 2, or under 5 if that zero is sharp. The strongest peak of energy loss can lie far higher. Over 8 eV ε₁ often grazes zero, so the plasmon can be many eV wide, and another zero could have counted. Its energy hasn't been tested against measurement."], "structure": {"cell": {"a": 5.614, "c": 13.752}, "sites": [["Rh", "12k", 0.1679, 0.3358, 0.0936], ["Sn", "2b", 0, 0, 0.25], ["Sn", "2c", "1/3", "2/3", 0.25], ["Sn", "4f", "1/3", "2/3", 0.5759], ["B", "2a", 0, 0, 0]], "relaxed_in": "r²SCAN", "starting_structure": "a measured one from the Crystallography Open Database"}, "values": {"unscreened_plasma_energy_of_free_electrons_eV": 2.55, "least_unscreened_plasma_energy_over_polarisations_eV": 2.0, "polarisation_of_plasmon_and_onset": "along c", "lowest_plasmon_eV": 15.83, "interband_onset_eV": 0.32, "reflectance_percent": {"450 nm": 51, "550 nm": 60, "633 nm": 61, "650 nm": 61}, "permittivity_at_633_nm": {"ε1": 1.2, "ε2": 27}, "interband_ε2": {"0.5 eV": 18, "0.75 eV": 30, "1 eV": 31, "1.25 eV": 42, "1.5 eV": 37, "2 eV": 26, "3 eV": 10, "5 eV": 8.2}, "colour_CIELAB": {"L*": 82, "a*": -3, "b*": 8, "C*": 9}, "sunlight_absorbed_by_an_opaque_piece_percent": 43, "daylight_through_a_10_nm_film_percent": 20, "width_of_hyperbolic_range_eV": 0.0, "absorption_of_a_small_sphere_in_water_um2_per_um3": {"400 to 700 nm": 16, "700 to 1350 nm": 3.1}, "mean_interband_ε2_from_800_to_2500_nm": 33}, "ground_state": {"method": "r²SCAN", "program": "dft", "energy_above_hull_meV_per_atom": 0, "magnetic_order": "none"}, "notes_on_the_results": {"notes": ["The free electrons' plasma energy is 2.55 eV (2.0 across c and 3.4 along c). The plasmon is given for light polarised along c, where the crystal conducts best. That polarisation's ε₁ first rises through zero at 0.40 eV, but with an ε₂ of 20 that is too damped to count as a plasmon. The lowest zero that is sharp, or has little loss, is the plasmon at 15.83 eV.", "Up to 8 eV, the mean ε₂ of the transitions between bands has a local peak of 44 at 1.3 eV. For light polarised along c, the ε₂ of the transitions between bands first reaches 1 at 0.32 eV. A clear window, in which it stays under 1 just above the plasmon, is looked for only where the plasmon lies under 5 eV.", "At 633 nm, by axis, ε is 11 + 29i across c and −18 + 22i along c. Depending on the polarisation, it reflects 56% across c and 73% along c, a contrast of 18 points by the unrounded values.", "The absorption of a small sphere of it in water has no strong, clear peak between 0.5 and 5 eV, but rises to 45 μm² per μm³ by 5 eV. The sphere's plasmon needs ε₁ near −3.5 and a small ε₂.", "From 2.88 eV to 3.84 eV, ε₁ is negative for one polarisation and positive for another, and that is the widest of several such stretches. But to count as hyperbolic it has to be larger in size than ε₂ in both, and no such range is 0.05 eV wide. Within that stretch it comes nearest at 3.66 eV, where ε is 2.3 + 9.7i across c and −1.6 + 6.6i along c."]}, "run_times": {"this_property": ["r²SCAN single point with independent-particle optics (22 atoms, 256 k-points, 171 empty bands): 70 min on 16 vCPUs (AMD EPYC)."]}}